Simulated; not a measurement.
{"formula": "Ca3In2P4", "space_group": "Pnnm", "property": "effective masses", "method": {"name": "r²SCAN without spin–orbit coupling or phonons, as the bare bands' conductivity masses, averaged over each edge's carriers at 300 K", "program": "The DFT code and BoltzTraP2 26.3.1", "known_error": "In our tests against HSE06 with spin–orbit coupling, r²SCAN's mean masses were 8% off for the electrons of 12 semiconductors and 13% off for the holes of nine, which were mostly too light."}, "notes": ["A carrier's mass is the harmonic mean over directions.", "The distance to the next band is the least at one k-point, among the states within 0.1 eV of the edge.", "The remaining notes are on the crystal's structure and ground state.", "The gap in r²SCAN is typically 20 to 30% too narrow, by our tests."], "caution": "The crystal's structure or ground state is in some doubt; see the notes after the results.", "values": {"electron_mass_mₑ": 0.41, "electron_masses_by_direction_mₑ": {"along c": 0.17, "along a": 1.6, "along b": 1.6}, "electron_density_of_states_mass_mₑ": 0.78, "effective_density_of_conduction_states_at_300_K_per_cm3": 1.7e+19, "conduction_bottom_at": "Γ", "distance_to_the_next_conduction_band_eV": 0.0, "hole_mass_mₑ": 0.37, "hole_masses_by_direction_mₑ": {"along a": 0.18, "along b": 0.76, "along c": 0.85}, "hole_density_of_states_mass_mₑ": 0.45, "effective_density_of_valence_states_at_300_K_per_cm3": 7.6e+18, "valence_top_at": "Γ", "distance_to_the_next_valence_band_eV": 0.08}, "structure": {"cell": {"a": 6.523, "b": 15.802, "c": 4.188}, "sites": [["Ca", "2a", 0, 0, 0], ["Ca", "4g", 0.2711, 0.1953, 0], ["In", "4g", 0.1374, 0.4116, 0], ["P", "4g", 0.2363, 0.8283, 0], ["P", "4g", 0.2528, 0.569, 0]], "relaxed_in": "r²SCAN", "starting_structure": "a calculated one from the Alexandria database"}, "ground_state": {"method": "r²SCAN", "program": "dft", "energy_above_hull_meV_per_atom": 0, "magnetic_order": "none"}, "notes_on_the_results": {"notes": ["The remaining notes are on the crystal's structure and ground state.", "Learned potentials relaxed some other structures of this formula and put them higher, and DFT didn't calculate them, so one may still be lower."]}, "run_times": {"this_property": ["r²SCAN single point with band energies, 6 runs (18 atoms, 24 k-points): from 10 s (bands at 33 k-points) to 25 s (bands at 320 k-points) on 16 vCPUs (AMD EPYC), summing to 1.9 min.", "BoltzTraP2, band interpolation and Boltzmann transport (18 atoms, 7 bands, 518 irreducible k-points): 11 s on 4 vCPUs (AMD EPYC).", "Together these used 31 vCPU-minutes."]}}